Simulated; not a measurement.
{"series": "added O (1/16 for each (1×1) cell), on bare fcc (100) faces of the class: metal", "what_changes": "the material, and with it the slab's cell and thickness", "about": "These values are gathered from the members' own records, and the series may have further members that aren't given here. A pair of members is compared in the methods that have both. The methods disagree on it if two put it in opposite orders, each by more than any stated margin, and it's otherwise too close to tell if one is within that margin. Signs are counted likewise. A percentage is null where the mean size is within the margin. Agreement between methods doesn't show that they're right.", "quantities": [{"quantity": "the mean energy of 1/2 O₂(g) → O(surface), in eV"}, {"quantity": "the change of the work function, in eV", "methods_and_checks": [{"for": ["bare Ag(100), at 0.8 per nm²", "bare Au(100), at 0.7 per nm²", "bare Cu(100), at 1.0 per nm²", "bare Ir(100), at 0.9 per nm²", "bare Pd(100), at 0.8 per nm²", "bare Rh(100), at 0.9 per nm²"], "about": "r²SCAN+rVV10, on the lowest structures that a search on learned potentials and DFT's relaxations found. A mean or a change counts from the starting surface. RPBE and rev-vdW-DF2 are single points on the r²SCAN+rVV10 structures and lattice, and of those only rev-vdW-DF2 has dispersion. The cell keeps the untreated lattice, so a modified layer can be strained. Energies have no zero-point, thermal or spin–orbit terms, and none is a barrier. Against measurements, r²SCAN+rVV10 overbound atoms on metals by a mean 12% of their bonds (28% for halogens), where RPBE erred by 5%, and its shifts of levels were off by 38%. Both missed our marks."}, {"for": ["bare Al(100), at 0.8 per nm²"], "about": "r²SCAN+rVV10, on the lowest structures that a search on learned potentials and DFT's relaxations found. A mean or a change counts from the starting surface. RPBE and rev-vdW-DF2 are single points on the r²SCAN+rVV10 structures and lattice, and of those only rev-vdW-DF2 has dispersion. The cell keeps the untreated lattice, so a modified layer can be strained. Energies have no zero-point, thermal or spin–orbit terms, and none is a barrier. Against measurements, r²SCAN+rVV10 overbound atoms on metals by a mean 12% of their bonds (28% for halogens), where RPBE erred by 5%, and its shifts of levels were off by 38%. Both missed our marks. A rebuilt layer's shift of levels depends on the structure that its search ended in, which all the methods share. In 76 such layers a second search moved it by a mean 22% (0.24 eV) in r²SCAN+rVV10, and by up to 2 eV, with a change of sign. It moved 78 plain overlayers' shifts by a mean 4%, and seven of those by 0.05 to 0.5 eV."}, {"for": ["bare Ni(100), at 1.0 per nm²"], "about": "r²SCAN+rVV10, on the lowest structures that a search on learned potentials and DFT's relaxations found. A mean or a change counts from the starting surface. The cell keeps the untreated lattice, so a modified layer can be strained. Energies have no zero-point, thermal or spin–orbit terms, and none is a barrier. Against measurements, r²SCAN+rVV10 overbound atoms on metals by a mean 12% of their bonds (28% for halogens), where RPBE erred by 5%, and its shifts of levels were off by 38%. Both missed our marks."}], "members": [{"member": "bare Ag(100), at 0.8 per nm²", "r²SCAN+rVV10": 0.16, "RPBE": 0.15, "rev-vdW-DF2": 0.15}, {"member": "bare Al(100), at 0.8 per nm²", "r²SCAN+rVV10": -0.14, "RPBE": -0.12, "rev-vdW-DF2": -0.11}, {"member": "bare Au(100), at 0.7 per nm²", "r²SCAN+rVV10": 0.18, "RPBE": 0.17, "rev-vdW-DF2": 0.16}, {"member": "bare Cu(100), at 1.0 per nm²", "r²SCAN+rVV10": 0.1, "RPBE": 0.09, "rev-vdW-DF2": 0.1}, {"member": "bare Ir(100), at 0.9 per nm²", "r²SCAN+rVV10": 0.07, "RPBE": 0.07, "rev-vdW-DF2": 0.07}, {"member": "bare Ni(100), at 1.0 per nm²", "note": "Its own record lists a doubt.", "r²SCAN+rVV10": 0.07, "RPBE": 0.07, "rev-vdW-DF2": 0.08}, {"member": "bare Pd(100), at 0.8 per nm²", "note": "Its own record lists a doubt.", "r²SCAN+rVV10": 0.12, "RPBE": 0.09, "rev-vdW-DF2": 0.09}, {"member": "bare Rh(100), at 0.9 per nm²", "note": "Its own record lists a doubt.", "r²SCAN+rVV10": 0.08, "RPBE": 0.06, "rev-vdW-DF2": 0.07}], "agreement": {"margin": 0.03, "RPBE against r²SCAN+rVV10": {"on_each_member's_sign": {"agree": 8, "disagree": 0}, "on_each_pair's_order": {"agree": 17, "disagree": 0, "too_close_to_tell": 11}, "mean_difference": -0.0075, "mean_absolute_difference_as_percent_of_the_mean_size": 10.9, "mean_absolute_difference_in_changes_between_members_as_percent_of_their_mean_size": 16.8}, "rev-vdW-DF2 against r²SCAN+rVV10": {"on_each_member's_sign": {"agree": 8, "disagree": 0}, "on_each_pair's_order": {"agree": 17, "disagree": 0, "too_close_to_tell": 11}, "mean_difference": -0.00375, "mean_absolute_difference_as_percent_of_the_mean_size": 12.0, "mean_absolute_difference_in_changes_between_members_as_percent_of_their_mean_size": 21.3}}}]}